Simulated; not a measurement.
{"formula": "InB5O8(OH)2", "space_group": "C2", "property": "refractive index and optical absorption", "method": {"name": "r²SCAN by independent particles, moved to HSE06's gap, without excitons, local fields, phonons or spin–orbit coupling", "program": "dft", "known_error": "In our tests on 54 crystals with direct gaps over 1.2 eV, it missed the refractive index measured below the gap by 3% on average, while Abbe numbers were about a quarter too high, and absorption near the edge was often only half the measured."}, "notes": ["The onsets share the error of HSE06's gap. In our tests on 19 crystals other than halides to which it gave over 6 eV, HSE06 missed the measured gap, mostly an edge of absorption, by 0.65 eV on average, and was usually too narrow.", "The remaining notes are on the crystal's structure and ground state.", "The gap in r²SCAN is typically 20 to 30% too narrow, by our tests."], "values": {"refractive_index_at_long_wavelengths": 1.68, "electronic_permittivity": 2.83, "refractive_index_at_589_nm": 1.69, "refractive_index_at_589_nm_by_polarisation": {"nearly perpendicular to the bc plane": 1.67, "at 6° from c": 1.69, "along b": 1.72}, "birefringence_at_long_wavelengths": 0.045, "birefringence_at_589_nm": 0.046, "abbe_number": 89, "onset_of_direct_absorption_at_1_per_μm_eV": 6.94, "onset_above_band_gap_eV": 0.29, "onset_of_direct_absorption_at_10_per_μm_eV": 7.52, "direct_absorption_at_589_nm_per_μm": 0, "efficiency_of_an_ideal_solar_cell_0.5_μm_thick_by_direct_absorption_percent": 0.0}, "structure": {"cell": {"a": 4.377, "b": 7.856, "c": 8.594, "beta": 104}, "sites": [["In", "2a", 0, 0.0009, 0], ["H", "4c", 0.2197, 0.4819, 0.4248], ["B", "2b", 0, 0.7451, 0.5], ["B", "4c", 0.0966, 0.6725, 0.2246], ["B", "4c", 0.1129, 0.343, 0.22], ["O", "4c", 0.1403, 0.646, 0.3953], ["O", "4c", 0.1831, 0.5116, 0.1558], ["O", "4c", 0.2289, 0.3207, 0.819], ["O", "4c", 0.2395, 0.7075, 0.8501], ["O", "4c", 0.2466, 0.8525, 0.6037]], "relaxed_in": "r²SCAN", "starting_structure": "a calculated one from the Materials Cloud three-dimensional crystals database, as copied in the data set Massive Atomic Diversity"}, "ground_state": {"method": "r²SCAN", "program": "dft", "energy_above_hull_meV_per_atom": 0, "magnetic_order": "none"}, "notes_on_the_results": {"notes": ["Every transition is moved up by 1.27 eV, which makes the least direct gap 6.75 eV, as in HSE06. The band gap in HSE06 is 6.65 eV, and without phonons nothing is absorbed between the two.", "The transition across r²SCAN's least direct gap, at Γ, is weak: its Kane energy 2|p|²/m is 0.13 eV, as a mean over polarisations. The first transition at that point whose mean Kane energy is 1 eV or more lies 0.70 eV higher.", "Some polarisation reaches 1 per μm at 6.89 eV, and at 7.02 eV all of them do, a spread of 0.13 eV. The first polarisation lies perpendicular to the ab plane and the last at 5° from a, 85° apart.", "Up to 14 eV, the mean ε₂, smoothed, has peaks of 1.1 at 7.8 eV and 0.62 at 9.0 eV."]}, "run_times": {"this_property": ["HSE06 single point with band energies (18 atoms, 45 k-points, bands at 7 k-points): 23 s on 16 vCPUs (AMD EPYC).", "r²SCAN single point with independent-particle optics, 2 runs (18 atoms, 147 k-points): 19 s (1 k-point for the optics, 28 empty bands) and 6.1 min (40 empty bands) on 4 vCPUs (AMD EPYC).", "Together these used 32 vCPU-minutes."]}}